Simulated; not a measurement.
{"formula": "BaAu2(SO4)4", "space_group": "C2/m", "property": "phonon spectrum", "method": {"name": "harmonic phonons by finite displacements in r²SCAN", "program": "The DFT code for the forces and phonopy 4.13 for the dynamical matrices, with our own scripts for the force constants, their interpolation and the sums", "known_error": "In our tests of r²SCAN on insulators without moments, the highest optical frequency at Γ, without any longitudinal shift, was typically 1.3% from the measured one (91 crystals) and the entropy at 298 K 1.2% (62), with nine in ten within about 6 and 4%, but one soft polar mode was 30% too low. Those tests had phonopy's usual interpolation, and not this one, which hasn't been tested against measurement. It's least sure for the softest sound waves, which it can make too stiff or too soft, and so for the displacements, above all in layers, chains or molecules."}, "notes": ["The force constants are from frozen waves at 6 distinct wavevectors, on a superlattice that is at least 13 Å across. 2 further waves were calculated apart, and the interpolation doesn't use them.", "The LO–TO splitting is from Born charges and ε∞ found by perturbation theory with r²SCAN.", "The optical frequencies at Γ are without the shift of the longitudinal modes.", "The sums over the modes are given whether or not the crystal survives to each temperature, and leave out anharmonicity and thermal expansion.", "An instability between the calculated wavevectors could be missed, as could a weak one to a uniform strain.", "The Debye temperature is that of a Debye spectrum with the same mean frequency, and can lie far from the usual one, which rests on the sound waves.", "Wavevectors q are in the reciprocal axes of the conventional cell.", "The values leave out spin–orbit coupling.", "The remaining notes are on the crystal's structure and ground state.", "In our tests on compounds of Rh, Ir, Pd, Pt or Au with oxygen or a halogen, the gap in r²SCAN was typically 30 to 50% narrower than HSE06's, which may itself be too wide."], "values": {"has_imaginary_modes": false, "highest_frequency_cm-1": 1358, "optical_frequencies_at_gamma_cm-1": [67, 70, 75, 78, 79, 80, 95, 105, 107, 114, 118, 124, 137, 139, 149, 157, 162, 179, 197, 202, 230, 258, 259, 276, 283, 295, 305, 319, 319, 335, 388, 428, 432, 432, 545, 555, 558, 565, 568, 568, 570, 577, 580, 581, 604, 610, 661, 671, 703, 706, 858, 872, 901, 910, 912, 920, 940, 988, 1144, 1155, 1155, 1205, 1302, 1303, 1307, 1309], "highest_longitudinal_frequency_at_gamma_cm-1": 1341, "frequencies_at_zone_boundary_cm-1": {"q = (1, 0, 0)": [27, 33, 38, 52, 67, 75, 81, 81, 91, 92, 99, 101, 103, 122, 127, 138, 141, 146, 150, 168, 181, 200, 203, 229, 258, 259, 276, 284, 299, 309, 318, 321, 333, 385, 430, 430, 435, 546, 553, 556, 560, 567, 571, 574, 580, 580, 581, 608, 609, 654, 674, 701, 715, 856, 877, 911, 912, 915, 916, 932, 1010, 1152, 1157, 1160, 1186, 1286, 1291, 1319, 1358], "q = (0, 0, 1/2)": [29, 32, 35, 47, 63, 71, 80, 84, 89, 91, 107, 113, 113, 117, 125, 126, 136, 149, 168, 173, 181, 202, 204, 229, 258, 259, 276, 285, 303, 306, 318, 320, 336, 386, 430, 430, 435, 544, 553, 558, 562, 568, 571, 575, 579, 580, 580, 604, 611, 661, 671, 703, 706, 858, 872, 906, 909, 919, 931, 940, 988, 1147, 1153, 1204, 1207, 1300, 1305, 1306, 1313], "q = (1/2, 1/2, 0)": [30, 47, 47, 51, 67, 70, 74, 81, 85, 95, 99, 103, 112, 118, 128, 132, 137, 159, 159, 177, 177, 217, 217, 217, 219, 272, 273, 281, 283, 322, 324, 329, 331, 411, 411, 432, 432, 561, 564, 566, 568, 568, 571, 574, 575, 578, 578, 584, 585, 690, 691, 692, 693, 887, 895, 897, 908, 921, 932, 957, 968, 1157, 1159, 1170, 1175, 1304, 1305, 1307, 1334], "q = (1, 0, 1/2)": [35, 36, 41, 57, 67, 80, 80, 86, 91, 91, 95, 109, 113, 120, 120, 127, 147, 149, 158, 162, 180, 197, 203, 229, 258, 259, 274, 283, 298, 307, 318, 320, 336, 388, 428, 432, 432, 546, 554, 556, 565, 567, 568, 572, 576, 581, 583, 608, 609, 655, 674, 701, 715, 856, 878, 903, 907, 917, 918, 932, 1007, 1148, 1150, 1160, 1189, 1287, 1290, 1324, 1352], "q = (1/2, 1/2, 1/2)": [39, 43, 49, 57, 67, 72, 76, 83, 83, 89, 98, 99, 118, 120, 127, 130, 136, 159, 159, 176, 177, 217, 217, 218, 218, 272, 274, 279, 281, 321, 325, 330, 333, 411, 411, 432, 433, 560, 563, 566, 568, 568, 571, 574, 575, 577, 579, 584, 585, 689, 690, 692, 694, 885, 896, 902, 905, 922, 930, 956, 964, 1153, 1157, 1174, 1178, 1303, 1305, 1308, 1333]}, "dispersion_cm-1": {"(ζ, 0, 0)": {"ζ = 0": [0, 0, 0, 67, 70, 75, 78, 80, 81, 95, 107, 114, 118, 120, 124, 138, 139, 149, 157, 162, 179, 200, 202, 230, 258, 259, 276, 283, 302, 305, 319, 319, 336, 388, 428, 432, 432, 545, 555, 558, 565, 568, 570, 571, 577, 581, 582, 604, 610, 661, 671, 703, 710, 858, 873, 901, 912, 920, 924, 940, 988, 1144, 1155, 1176, 1205, 1302, 1303, 1309, 1329], "ζ = 1/2*": [17, 33, 49, 61, 72, 73, 82, 85, 87, 91, 97, 104, 109, 122, 124, 138, 141, 148, 157, 165, 180, 200, 203, 230, 254, 259, 272, 285, 300, 303, 317, 328, 339, 387, 428, 432, 434, 545, 553, 557, 562, 569, 570, 575, 579, 579, 581, 606, 609, 656, 672, 704, 712, 860, 876, 905, 911, 917, 919, 933, 1000, 1147, 1156, 1169, 1193, 1294, 1298, 1314, 1344], "ζ = 1": [27, 33, 38, 52, 67, 75, 81, 81, 91, 92, 99, 101, 103, 122, 127, 138, 141, 146, 150, 168, 181, 200, 203, 229, 258, 259, 276, 284, 299, 309, 318, 321, 333, 385, 430, 430, 435, 546, 553, 556, 560, 567, 571, 574, 580, 580, 581, 608, 609, 654, 674, 701, 715, 856, 877, 911, 912, 915, 916, 932, 1010, 1152, 1157, 1160, 1186, 1286, 1291, 1319, 1358]}, "(0, ζ, 0)": {"ζ = 0": [0, 0, 0, 67, 71, 75, 78, 79, 80, 95, 105, 107, 114, 122, 129, 137, 139, 149, 157, 162, 179, 197, 202, 230, 258, 259, 276, 283, 295, 305, 319, 335, 354, 388, 428, 432, 433, 545, 555, 558, 565, 568, 570, 574, 580, 581, 581, 604, 610, 661, 671, 705, 706, 872, 899, 910, 912, 920, 940, 979, 988, 1144, 1155, 1155, 1205, 1302, 1307, 1309, 1314], "ζ = 1/2*": [26, 43, 49, 66, 69, 75, 75, 82, 84, 92, 99, 100, 107, 116, 128, 136, 137, 156, 164, 176, 177, 217, 217, 218, 218, 272, 273, 277, 278, 319, 328, 329, 341, 410, 412, 431, 434, 559, 564, 566, 567, 569, 572, 574, 575, 576, 577, 584, 587, 687, 689, 693, 695, 887, 893, 898, 914, 921, 932, 945, 996, 1153, 1158, 1165, 1180, 1298, 1301, 1311, 1336], "ζ = 1": [27, 33, 38, 52, 67, 75, 81, 81, 91, 92, 99, 101, 103, 122, 127, 138, 141, 146, 150, 168, 181, 200, 203, 229, 258, 259, 276, 284, 299, 309, 318, 321, 333, 385, 430, 430, 435, 546, 553, 556, 560, 567, 571, 574, 580, 580, 581, 608, 609, 654, 674, 701, 715, 856, 877, 911, 912, 915, 916, 932, 1010, 1152, 1157, 1160, 1186, 1286, 1291, 1319, 1358]}, "(0, 0, ζ)": {"ζ = 0": [0, 0, 0, 67, 70, 75, 78, 79, 80, 95, 107, 111, 114, 118, 124, 139, 149, 153, 157, 162, 179, 202, 204, 230, 258, 259, 276, 283, 303, 305, 319, 319, 337, 388, 428, 432, 432, 545, 555, 558, 565, 568, 570, 575, 577, 580, 581, 604, 611, 661, 671, 703, 707, 858, 873, 901, 912, 920, 931, 940, 988, 1144, 1155, 1205, 1205, 1302, 1303, 1309, 1310], "ζ = 1/4*": [13, 22, 30, 53, 67, 73, 77, 81, 91, 95, 106, 108, 113, 118, 126, 136, 140, 149, 165, 168, 180, 202, 204, 230, 257, 259, 276, 285, 304, 305, 319, 319, 337, 387, 429, 432, 434, 545, 554, 558, 563, 568, 570, 575, 578, 579, 580, 604, 611, 661, 671, 704, 707, 858, 873, 903, 911, 919, 931, 940, 988, 1145, 1154, 1204, 1206, 1300, 1305, 1306, 1312], "ζ = 1/2": [29, 32, 35, 47, 63, 71, 80, 84, 89, 91, 107, 113, 113, 117, 125, 126, 136, 149, 168, 173, 181, 202, 204, 229, 258, 259, 276, 285, 303, 306, 318, 320, 336, 386, 430, 430, 435, 544, 553, 558, 562, 568, 571, 575, 579, 580, 580, 604, 611, 661, 671, 703, 706, 858, 872, 906, 909, 919, 931, 940, 988, 1147, 1153, 1204, 1207, 1300, 1305, 1306, 1313]}}, "density_of_states": {"bin_width_cm-1": 100, "percent_of_modes": [15, 15, 11, 7, 5, 16, 5, 2, 3, 8, 0, 6, 2, 4]}, "mean_frequency_cm-1": 493, "mean_frequency_by_element_cm-1": {"Ba": 96, "Au": 146, "S": 665, "O": 518}, "debye_temperature_of_the_mean_frequency_K": 945, "widest_gap_cm-1": 141, "branch_groups": [{"branches": 21, "range_cm-1": [0, 181], "kinetic_energy_percent": {"O": 52, "Au": 21, "Ba": 14, "S": 13}}, {"branches": 12, "range_cm-1": [197, 354], "kinetic_energy_percent": {"O": 77, "S": 12, "Au": 10}}, {"branches": 4, "range_cm-1": [385, 435], "kinetic_energy_percent": {"O": 99}}, {"branches": 12, "range_cm-1": [544, 611], "kinetic_energy_percent": {"O": 80, "S": 19}}, {"branches": 4, "range_cm-1": [654, 715], "kinetic_energy_percent": {"O": 81, "S": 17}}, {"branches": 8, "range_cm-1": [856, 1010], "kinetic_energy_percent": {"O": 75, "S": 24}}, {"branches": 4, "range_cm-1": [1144, 1209], "kinetic_energy_percent": {"O": 71, "S": 29}}, {"branches": 4, "range_cm-1": [1286, 1358], "kinetic_energy_percent": {"O": 55, "S": 45}}], "zero_point_energy_meV_per_atom": 91.6, "vibrational_free_energy_meV_per_atom": {"50 K": 91, "100 K": 89, "200 K": 78, "298 K": 61, "600 K": -23, "1000 K": -185}, "vibrational_entropy_J_per_K_mol_atoms": {"50 K": 2.7, "100 K": 6.8, "200 K": 13.9, "298 K": 19.6, "600 K": 32.9, "1000 K": 44.4}, "isochoric_heat_capacity_J_per_K_mol_atoms": {"50 K": 4.2, "100 K": 7.9, "200 K": 12.8, "298 K": 16.2, "600 K": 21.3, "1000 K": 23.4}, "isochoric_specific_heat_at_298_K_J_per_g_K": 0.406, "mean_on_site_force_constant_N_per_m": {"Ba": 92, "Au": 469, "S": 1188, "O": 373}, "rms_displacement_along_one_axis_at_298_K_Å": {"Ba": 0.122, "Au": 0.118, "S": 0.126, "O": 0.15}, "rms_displacement_along_one_axis_at_0_K_Å": {"Ba": 0.04, "Au": 0.035, "S": 0.047, "O": 0.066}, "rms_displacement_by_axis_at_298_K_Å": {"Ba": {"a": 0.138, "b": 0.11, "c": 0.134}, "Au": {"a": 0.141, "b": 0.09, "c": 0.139}, "S": {"a": 0.153, "b": 0.098, "c": 0.144}, "O": {"a": 0.169, "b": 0.127, "c": 0.165}}}, "structure": {"cell": {"a": 9.74, "b": 9.14, "c": 9.209, "beta": 112.21}, "sites": [["Ba", "2a", 0, 0, 0], ["Au", "2c", 0, 0, 0.5], ["Au", "2d", 0, 0.5, 0.5], ["S", "8j", 0.1579, 0.2494, 0.7262], ["O", "8j", 0.0208, 0.3483, 0.6634], ["O", "8j", 0.1369, 0.1637, 0.8474], ["O", "8j", 0.1583, 0.1515, 0.5909], ["O", "8j", 0.2077, 0.1662, 0.23]], "relaxed_in": "r²SCAN", "starting_structure": "a calculated one from the Materials Project"}, "ground_state": {"method": "r²SCAN", "program": "dft", "energy_above_hull_meV_per_atom": 0, "magnetic_order": "none"}, "notes_on_the_results": {"notes": ["For the interpolation, each force constant, apart from the dipoles' part, which is summed by Ewald's method, is shared among its pair's periodic images, with weights that fall as the seventh power of their distance, and the shares are then adjusted to meet Born and Huang's conditions of rotational invariance and zero stress. That leaves the modes at the superlattice's own wavevectors as they were calculated.", "Calculated apart, the lowest mode is 13 cm⁻¹ at q = (1/4, 0, −1/4), where the interpolation gives 11, and 12 cm⁻¹ at q = (0, 1/4, 0), where the interpolation gives 13.", "The zone's boundary is listed only where a wave doubles the cell. The softest mode there has 61% of its kinetic energy on Au and 22% on O.", "The dispersion's lines are in the reciprocal axes of the conventional cell, and run from Γ up to the wave that doubles the primitive cell. A point with * is interpolated, which is least sure for the lowest branches, and can make a real mode imaginary, or an imaginary one real. At ζ = 0 the longitudinal modes have their shift for that direction."]}, "run_times": {"this_property": ["r²SCAN single point, 213 runs: from 10 s (23 atoms, 72 k-points) to 7.1 min (184 atoms, 12 k-points) on 16 vCPUs, summing to 4.2 h.", "r²SCAN DFPT permittivity and Born charges with their ground state (23 atoms, 45 k-points, further k-points of its own for the field's response): 30 s on 16 vCPUs (AMD EPYC).", "phonopy, phonon spectrum and thermal properties from given force constants (23 atoms): 6 s on 4 vCPUs (AMD EPYC).", "phonopy, phonon spectrum and thermal properties from given force constants (23 atoms): 79 s on 1 vCPU (Intel Xeon).", "phonopy, phonon density of states from given force constants (23 atoms): 25 s on 1 vCPU (Intel Xeon).", "phonopy, phonon dispersion from given force constants (23 atoms): 1 s on 1 vCPU (Intel Xeon).", "Together these used 67 vCPU-hours."]}}